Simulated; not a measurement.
{"formula": "Cu3TiCl2F6", "space_group": "P-1", "property": "Bader charges", "method": {"name": "r²SCAN+U (U = 3 eV on Cu and 1.4 eV on Ti), with Bader's analysis of the density", "program": "our DFT code", "known_error": "In our tests on over 100 crystals, our DFT code's and VASP's mean charges of an element differed by 0.01 e in the median, and by about 0.3 e at most, in perchlorates, where our DFT code's match a calculation with all the electrons."}, "notes": ["Sites are numbered by element in the order of the structure's list, and are given only where an element's atoms differ by 0.05 e or more.", "A Bader charge is not an oxidation state: in a salt it's usually smaller, and in an alloy it also counts how the atoms share the space.", "Our own script averages the atoms' charges, and gives any maximum of the density on a bond between two like atoms of a non-metal or metalloid to those atoms.", "The remaining notes are on the crystal's structure and ground state.", "In our tests on five chlorides and bromides, the gap in r²SCAN with a U was up to 1.5 eV too narrow. We have tested no fluoride, whose gap may be several eV too narrow.", "r²SCAN+U can choose the wrong magnetic order, or give one to a crystal that really has none.", "With a U, an order of the d orbitals can distort a crystal far more than it really does."], "caution": "The crystal's structure or ground state is in some doubt; see the notes after the results.", "values": {"mean_charges_e": {"Cu": 0.9, "Ti": 2.59, "Cl": -0.55, "F": -0.7}, "charges_of_unlike_sites_e": {"Cu1": 0.62, "Cu2": 0.62, "Cu3": 1.45}, "mean_basin_volumes_Å3": {"Cu": 15.1, "Ti": 6.5, "Cl": 30.7, "F": 14.9}}, "structure": {"cell": {"a": 5.159, "b": 5.287, "c": 8.386, "alpha": 72.9, "beta": 74.23, "gamma": 89.98}, "sites": [["Cu", "1a", 0, 0, 0], ["Cu", "1c", 0, 0.5, 0], ["Cu", "1f", 0.5, 0, 0.5], ["Ti", "1g", 0, 0.5, 0.5], ["Cl", "2i", 0.316, 0.819, 0.8528], ["F", "2i", 0.0407, 0.6205, 0.2665], ["F", "2i", 0.2057, 0.2101, 0.4695], ["F", "2i", 0.3201, 0.7101, 0.4683]], "relaxed_in": "r²SCAN+U (U = 3 eV on Cu and 1.4 eV on Ti)", "starting_structure": "a calculated one from the Alexandria database"}, "ground_state": {"method": "r²SCAN+U", "program": "our DFT code", "energy_above_hull_meV_per_atom": 60, "magnetic_order": "antiferromagnetic", "kind_of_order_is_decided_in_this_method": false}, "notes_on_the_results": {"notes": ["The basins leave out 3% of the cell, where the density is under 0.001 electrons per bohr³.", "The remaining notes are on the crystal's structure and ground state.", "The crystal's relaxation began in space group C2/m with 12 atoms in the primitive cell, and didn't keep that symmetry.", "The magnetic order is undecided, since the lowest states are too close to rank with confidence."]}, "run_times": {"this_property": ["Our DFT code, r²SCAN+U single point with Bader charges (24 atoms, 112 k-points, spin-polarised): 80 s on 16 vCPUs (Intel Xeon)."]}}